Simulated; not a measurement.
{"formula": "Na2PbNiCl6", "space_group": "R3", "property": "effective masses", "method": {"name": "r²SCAN+U+rVV10 without spin–orbit coupling or phonons, as the bare bands' conductivity masses, averaged over each edge's carriers at 300 K", "program": "The DFT code and BoltzTraP2 26.3.1"}, "notes": ["A carrier's mass is the harmonic mean over directions.", "The distance to the next band is the least at one k-point, among the states within 0.1 eV of the edge.", "The masses are averaged over magnetic domains.", "Spin–orbit coupling on its heavy atoms can change the masses markedly.", "The moments are held in their order, which a real crystal may have lost at 300 K. Another order, even of nearly the same energy, can halve or double a heavy mass.", "Values are capped at 50 mₑ. A heavier mass is only rough, and the interpolation's noise can make it far too light.", "These masses can depend strongly on the U, and with the same U two codes differed by a quarter in one of our tests. Real carriers in such a crystal may hop as small polarons, which are left out.", "The remaining notes are on the crystal's structure and ground state.", "In our tests on five chlorides and bromides, the gap in r²SCAN with a U was up to 1.5 eV too narrow.", "With spin–orbit coupling a gap in r²SCAN+U+rVV10 is usually too narrow, so it needn't be nearer the real one than the gap without.", "r²SCAN+U+rVV10 can choose the wrong magnetic order, or give one to a crystal that really has none."], "caution": "Some of these results are doubtful; see the notes after them.", "values": {"electron_mass_mₑ": 43, "electron_masses_by_direction_mₑ": {"in the ab plane": 34, "along c": "over 50"}, "electron_density_of_states_mass_mₑ": 18, "effective_density_of_conduction_states_at_300_K_per_cm3": 2e+21, "distance_to_the_next_conduction_band_of_its_spin_eV": 0.02, "hole_mass_mₑ": 2.4, "hole_masses_by_direction_mₑ": {"in the ab plane": 2.3, "along c": 2.6}, "hole_density_of_states_mass_mₑ": 2.1, "effective_density_of_valence_states_at_300_K_per_cm3": 7.9e+19, "distance_to_the_next_valence_band_of_its_spin_eV": 0.12}, "structure": {"cell": {"a": 6.787, "c": 18.202}, "sites": [["Na", "3a", 0, 0, 0], ["Na", "3a", 0, 0, 0.4885], ["Pb", "3a", 0, 0, 0.1959], ["Ni", "3a", 0, 0, 0.6875], ["Cl", "9b", 0.0227, 0.3774, 0.4259], ["Cl", "9b", 0.0484, 0.665, 0.2712]], "relaxed_in": "r²SCAN+U+rVV10 (U = 2.4 eV on Ni)", "starting_structure": "a calculated one from the Alexandria database"}, "ground_state": {"method": "r²SCAN+U+rVV10", "program": "dft", "energy_above_hull_meV_per_atom": 68, "magnetic_order": "antiferromagnetic"}, "notes_on_the_results": {"notes": ["Electrons: 33.6 mₑ in the ab plane and 100 along c, with a harmonic mean of 43.2. Their density-of-states mass, with all bands and valleys, is 18.3 mₑ. At the edge's own wavevector, the next band of its spin lies 0.07 eV higher. Among the states within 0.1 eV of the edge, that vertical distance falls to about 0.02 eV.", "The magnetic cell is twice as large as the crystal's primitive cell. That folds the bands, so the next band can be the same one, brought from another wavevector."], "on_the_method": {"known_error": "We have no test on magnets or on bands as narrow as its electrons', whose masses depend strongly on the functional and the U, and whose real carriers often hop as small polarons."}}, "run_times": {"this_property": ["r²SCAN+U+rVV10 single point with band energies, 5 runs (20 atoms, 100 k-points, spin-polarised): from 48 s (bands at 197 k-points) to 4.2 min (bands at 290 k-points) on 16 vCPUs, summing to 12 min.", "BoltzTraP2, band interpolation and Boltzmann transport (20 atoms, 8 bands, 507 irreducible k-points): 6 s on 4 vCPUs (AMD EPYC).", "Together these used 3.1 vCPU-hours."]}}